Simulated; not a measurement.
{"formula": "IrI3", "space_group": "R-3", "property": "orbital make-up of the electronic states", "method": {"name": "r²SCAN+rVV10, with Löwdin's projections of the states", "program": "our DFT code", "known_error": "In our tests on 61 crystals, our DFT code and VASP agreed within 0.05 eV on a centre and 1 point on a share nine times in ten, but another choice of orbitals often changes a share by 10 to 60% of itself, and typically moves a centre by 0.1 eV, or by 0.3 for an early metal's d and 0.7 for a metal's p."}, "notes": ["Our DFT code projects the states on free atoms' orbitals, made orthogonal by Löwdin's method, and our own script averages over energy, so counts and shares are approximate.", "A shell's centre is the mean energy of the middle 80% of its filled states, over all its element's atoms, and its marks are the means around their 10% and 90% points. Its count includes its share of the bonds, so a formally empty shell has one too.", "Energies are from the valence-band top, and states are counted down to −12 eV, or −17 for I 5p. A shell may have gaps between its marks, so its centre is a mean and needn't be a level. Weight in a distant band can pull a mark far out, and the centre too.", "The shares of the highest filled and the lowest empty state are means over any states that are degenerate with them. Those within 0.3 eV can differ, since a flatter band nearby can outweigh that state.", "The rest of the states lies in shells that aren't named, such as most elements' outer s, or in no orbital, as between the atoms. Most metals' empty p shells aren't projected on, so their neighbours' counts and shares take in part of that weight.", "These states are calculated without spin–orbit coupling, which would split I 5p and Ir 5d.", "The remaining notes are on the crystal's structure and ground state.", "In our tests on compounds of Rh, Ir, Pd, Pt or Au with oxygen or a halogen, the gap in r²SCAN+rVV10 was typically 30 to 50% narrower than HSE06's, which may itself be too wide."], "values": {"filled_shells": {"Ir 5d": {"electrons_per_atom": 7.8, "centre_eV": -2.49, "lower_mark_eV": -4.7, "upper_mark_eV": -0.5}, "I 5p": {"electrons_per_atom": 5.1, "centre_eV": -2.9, "lower_mark_eV": -5.1, "upper_mark_eV": -0.6}}, "shares_within_0.3_eV_of_the_valence_band_top_percent": {"I 5p": 60, "Ir 5d": 39, "the rest": 1}, "shares_within_0.3_eV_of_the_conduction_band_bottom_percent": {"I 5p": 47, "Ir 5d": 45, "the rest": 8}, "shares_of_the_highest_filled_state_percent": {"I 5p": 58, "Ir 5d": 41, "the rest": 1}, "shares_of_the_lowest_empty_state_percent": {"Ir 5d": 46, "I 5p": 45, "the rest": 9}}, "structure": {"cell": {"a": 6.827, "c": 19.474}, "sites": [["Ir", "6c", 0, 0, 0.166], ["I", "18f", 0.0023, 0.353, 0.4232]], "relaxed_in": "r²SCAN+rVV10", "starting_structure": "a calculated one from the Alexandria database"}, "ground_state": {"method": "r²SCAN+rVV10", "program": "our DFT code", "energy_above_hull_meV_per_atom": 0, "magnetic_order": "none"}, "run_times": {"this_property": ["Our DFT code, r²SCAN+rVV10 single point with density of states (8 atoms, 5×5×5 k-mesh, 10×10×10 k-mesh for the density of states): 30 s on 16 vCPUs (Intel Xeon)."]}}